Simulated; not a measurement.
{"formula": "Zr6AuBi", "space_group": "I4/mmm", "property": "relaxed structure and formation energy", "method": {"name": "r²SCAN", "program": "dft", "known_error": "On alloys and other crystals with few anions or none in our tests, it missed measured formation enthalpies by 0.05 eV per atom and volumes by 1.5% on average. Its competing phases and elements may have used any of our builds. Put on one zero, their energies agreed within 0.13 meV per atom in nine of ten, but about one magnetic run in fifty ended in another state."}, "notes": ["A learned potential took the relaxation's first steps, and DFT finished it. No distortion of lower symmetry was looked for, except any that an order of spins or orbitals brings, so the crystal may be unstable against one.", "The values with spin–orbit coupling rest on a further run, with no atom moved and the spins started along c. All the others leave it out.", "The hull is built from a list of measured and predicted phases of these elements, in the same method. Most of those were relaxed by a learned potential and then loosely by DFT, which in a few left the potential's cell as it was.", "In our tests the cohesive energies of 22 transition metals missed by 0.4 eV per atom on average, and a compound carries its elements' errors in proportion.", "Without spin–orbit coupling, which lowers free atoms of Tl, Pb, Bi and Po, the cohesive energy is too high.", "The states at the Fermi level are averaged over about 0.1 eV.", "A label such as Zr1 counts that element's sites, in the structure's order.", "The formation energy is relative to ω-Zr (lower in r²SCAN than its usual form), fcc Au and rhombohedral Bi.", "r²SCAN can give a metal moments that are too large, or that the real one lacks, and can choose the wrong order."], "structure": {"cell": {"a": 5.227, "c": 13.154}, "sites": [["Zr", "4e", 0, 0, 0.244], ["Zr", "8g", 0, 0.5, 0.1228], ["Au", "2a", 0, 0, 0], ["Bi", "2b", 0, 0, 0.5]], "relaxed_in": "r²SCAN", "before_relaxation": {"source": "a calculated one from the Alexandria database", "space_group": "I4/mmm", "cell": {"a": 5.209, "c": 13.27}, "sites": [["Zr", "4e", 0, 0, 0.245], ["Zr", "8g", 0, 0.5, 0.124], ["Au", "2a", 0, 0, 0], ["Bi", "2b", 0, 0, 0.5]]}}, "values": {"formation_energy_eV_per_atom": -0.235, "energy_above_hull_meV_per_atom": 115, "cohesive_energy_eV_per_atom": 5.22, "band_gap_eV": 0.0, "states_at_fermi_level_per_eV_per_atom": 1.09, "unenhanced_sommerfeld_coefficient_mJ_per_K2_per_mol_of_atoms": 2.58, "density_g_per_cm3": 8.81, "volume_Å3_per_atom": 22.47, "magnetic_order": "antiferromagnetic", "kind_of_order_is_decided_in_this_method": true, "net_moment_μB_per_formula_unit": 0.0, "formation_energy_with_spin_orbit_eV_per_atom": -0.233, "band_gap_with_spin_orbit_eV": 0.0, "states_at_fermi_level_with_spin_orbit_per_eV_per_atom": 1.1, "dimensions_of_bonding": 3, "is_polar": false, "nearest_neighbours_Å": {"Zr–Zr": 3.06, "Zr–Au": 3.07, "Zr–Bi": 3.07}, "neighbours": {"Zr1": "12 Zr (4 at 3.06, 4 at 3.15 and 4 at 3.70 Å), 1 Au at 3.21 Å and 1 Bi at 3.37 Å", "Zr2": "10 Zr at 3.06 to 3.70 Å, 2 Au at 3.07 Å and 2 Bi at 3.07 Å", "Au": "10 Zr (8 at 3.07 and 2 at 3.21 Å)", "Bi": "10 Zr (8 at 3.07 and 2 at 3.37 Å)"}, "shortest_distances_of_other_pairs_Å": {"Au–Bi": 3.7}, "lowest_mixture_of_other_formulas": [{"formula": "Zr3Au", "space_group": "Pm-3n", "share_of_atoms": 0.5, "formation_energy_eV_per_atom": -0.375, "structure_is_from": "the Materials Project"}, {"formula": "Zr3Bi", "space_group": "I-4", "share_of_atoms": 0.5, "formation_energy_eV_per_atom": -0.324, "structure_is_from": "the Materials Project"}], "energy_above_that_mixture_meV_per_atom": 115}, "notes_on_the_results": {"notes": ["Another structure of this formula, one from Alexandria in space group Pm-3, lies 96 meV per atom below the crystal. That structure has a formation energy of −0.331 eV per atom and 21.9 Å³ per atom, and is listed with 8 atoms in its primitive cell. On its own mesh of k-points, that structure's gap is zero in r²SCAN."]}, "run_times": {"relaxation_and_ground_state": ["The learned potential PET-MAD, first guess at the structure, which DFT may not use (8 atoms): 13 s on 4 vCPUs (AMD EPYC).", "r²SCAN single point, 21 runs: from 6 s (8 atoms, 75 k-points, spin-polarised) to 65 s (16 atoms, 100 k-points, spin-polarised, light settings) on 4 vCPUs, summing to 7.1 min.", "r²SCAN single point, 3 runs (16 atoms, spin-polarised): from 11 s to 22 s (both of those: 128 k-points, light settings) on 16 vCPUs, summing to 54 s.", "r²SCAN relaxation, 5 runs (spin-polarised): from 10 s (8 atoms, 200 k-points, 8 steps) to 47 s (16 atoms, 256 k-points, 8 steps) on 16 vCPUs, summing to 1.8 min.", "r²SCAN single point with band energies (16 atoms, 256 k-points, bands at 85 k-points, spin-polarised): 1.7 min on 16 vCPUs (Intel Xeon).", "r²SCAN single point with density of states (16 atoms, 64 k-points, 512-point k-mesh for the density of states, spin-polarised): 16 s on 16 vCPUs (AMD EPYC).", "r²SCAN+SOC single point with density of states (16 atoms, 64 k-points, 512-point k-mesh for the density of states): 54 s on 16 vCPUs (AMD EPYC).", "Together these used 2.0 vCPU-hours."]}}